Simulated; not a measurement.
{"formula": "Rb4AgNp3O12", "space_group": "Im-3m", "property": "relaxed structure and formation energy", "method": {"name": "r²SCAN+U (U = 1 eV on Np)", "program": "dft", "known_error": "On 18 oxides and halides of Np and Pu in our tests, each left out of the fit of its elements' energies, it missed measured formation enthalpies by 0.04 eV per atom on average, but, partly against estimated enthalpies, it put some halides 0.05 to 0.27 too low."}, "notes": ["A learned potential took the relaxation's first steps, and DFT finished it. No distortion of lower symmetry was looked for, except any that an order of spins or orbitals brings, so the crystal may be unstable against one.", "The values with spin–orbit coupling rest on a further run, with no atom moved and the spins started along c. All the others leave it out.", "The hull is built from a list of measured and predicted phases of these elements, in the same method. Most of those were relaxed by a learned potential and then loosely by DFT, which in a few left the potential's cell as it was.", "The energies of the metals with a U, and of O₂, F₂ and Cl₂, each have a shift that is fitted to measured formation enthalpies.", "The states at the Fermi level are averaged over about 0.1 eV.", "A label such as O1 counts that element's sites, in the structure's order.", "The formation energy is relative to bcc Rb, fcc Ag, Np's fitted energy and O₂'s fitted energy.", "Our list of phases has no other structure of this formula, so none was compared.", "The moments on neptunium are the spins alone, without the orbital moment, which opposes the spin and is usually as large or larger. The real moments on neptunium, and their order, may be quite different, or they may vanish.", "Neptunium has no stable isotope, so this crystal is radioactive.", "The formation energy isn't corrected for spin–orbit coupling.", "r²SCAN+U can choose the wrong magnetic order, or give one to a crystal that really has none."], "caution": "Some of these results are doubtful; see the notes after them.", "values": {"formation_energy_eV_per_atom": -2.477, "energy_above_hull_meV_per_atom": 17, "band_gap_eV": 0.0, "states_at_fermi_level_per_eV_per_atom": 0.16, "unenhanced_sommerfeld_coefficient_mJ_per_K2_per_mol_of_atoms": 0.38, "density_g_per_cm3": 7.03, "volume_Å3_per_atom": 15.98, "magnetic_order": "antiferromagnetic", "kind_of_order_is_decided_in_this_method": true, "net_moment_μB_per_formula_unit": 0.0, "band_gap_with_spin_orbit_eV": 0.0, "states_at_fermi_level_with_spin_orbit_per_eV_per_atom": 0.19, "dimensions_of_bonding": 3, "is_polar": false, "nearest_neighbours_Å": {"Np–O": 1.91, "Ag–O": 2.4, "Rb–O": 3.05}, "neighbours": {"Rb": "12 O (6 at 3.05 and 6 at 3.06 Å) [RbO₁₂ cuboctahedron]", "Ag": "6 O at 2.40 Å [AgO₆ octahedron]", "Np": "6 O (2 at 1.91 and 4 at 2.15 Å, the nearest two 180° apart) [NpO₆ octahedron, uneven bonds]", "O1": "2 Np at 2.15 Å (180° apart) and 4 Rb at 3.05 Å", "O2": "1 Np at 1.91 Å, 1 Ag at 2.40 Å and 4 Rb at 3.06 Å"}, "shortest_distances_of_other_pairs_Å": {"Rb–Ag": 3.73, "Rb–Np": 3.73}, "lowest_mixture_of_other_formulas": [{"formula": "Rb2Np2O7", "space_group": "Imma", "share_of_atoms": 0.55, "formation_energy_eV_per_atom": -2.801, "structure_is_by_analogy": true}, {"formula": "Rb2NpO4", "space_group": "I4/mmm", "share_of_atoms": 0.35, "formation_energy_eV_per_atom": -2.655, "structure_is_from": "the Materials Project"}, {"formula": "AgO", "space_group": "P2_1/c", "share_of_atoms": 0.1, "formation_energy_eV_per_atom": -0.23, "structure_is_from": "the Materials Project"}], "energy_above_that_mixture_meV_per_atom": 17}, "structure": {"cell": {"a": 8.614}, "sites": [["Rb", "8c", 0.25, 0.25, 0.25], ["Ag", "2a", 0, 0, 0], ["Np", "6b", 0, 0.5, 0.5], ["O", "12d", 0.25, 0, 0.5], ["O", "12e", 0.2787, 0, 0]], "relaxed_in": "r²SCAN+U (U = 1 eV on Np)", "before_relaxation": {"source": "a calculated one from the Alexandria database", "space_group": "Im-3m", "cell": {"a": 8.748}, "sites": [["Rb", "8c", 0.25, 0.25, 0.25], ["Ag", "2a", 0, 0, 0], ["Np", "6b", 0, 0.5, 0.5], ["O", "12d", 0.25, 0, 0.5], ["O", "12e", 0.2838, 0, 0]]}}, "notes_on_the_results": {"notes": ["Through its 6 O, Ag shares corners with 6 Np. Through its 6 O, Np shares corners with 2 Ag and 4 Np (Np–O–Np 180°). That count leaves out Rb.", "Occupations of the f shells' natural orbitals, out of 1 for each spin, with U = 1 eV on Np: Np, majority 1.00, 0.51, 0.30 × 2, 0.16 × 2, 0.10 and minority 0.34, 0.22 × 2, 0.14 × 2, 0.10, 0.00. These 5f orbitals are found without spin–orbit coupling, which would mix them, so the real states are combinations of them.", "The electrons with a U may settle in several states, and this is the lowest that a search found in this cell.", "Its Fermi level lies about 0.2 eV below a gap of about 1.7 eV, with 2 holes between them for every 40 atoms. A functional without exact exchange, or a high symmetry, can spread out a carrier that the real crystal traps.", "The crystal comes out as a metal with its U, which suits insulators: a U favours moments, and an order of charges or orbitals that would open a gap can be missed."]}, "run_times": {"relaxation_and_ground_state": ["The learned potential PET-OMat, first guess at the structure, which DFT may not use (20 atoms): 10 s on 4 vCPUs (AMD EPYC).", "r²SCAN+U single point, 7 runs: from 32 s (20 atoms, 5×5×5 k-mesh, light settings) to 89 s (20 atoms, 108 k-points, spin-polarised, light settings) on 4 vCPUs (Intel Xeon), summing to 6.1 min.", "r²SCAN+U single point, 7 runs (spin-polarised): from 18 s (20 atoms, 256 k-points) to 64 s (40 atoms, 54 k-points, light settings) on 16 vCPUs, summing to 4.2 min.", "r²SCAN+U search for the lowest filling of the orbitals, 2 runs (spin-polarised, light settings): 31 s (40 atoms, 4 k-points) and 3.3 min (20 atoms, 2×2×2 k-mesh) on 4 vCPUs (Intel Xeon).", "r²SCAN+U relaxation (20 atoms, 5×5×5 k-mesh, spin-polarised, 4 steps): 49 s on 16 vCPUs (AMD EPYC).", "r²SCAN+U single point with band energies (40 atoms, 128 k-points, bands at 36 k-points, spin-polarised): 2.4 min on 16 vCPUs (Intel Xeon).", "r²SCAN+U single point with density of states (40 atoms, 32 k-points, 256-point k-mesh for the density of states, spin-polarised): 54 s on 16 vCPUs (Intel Xeon).", "r²SCAN+U+SOC single point with density of states (40 atoms, 32 k-points, 256-point k-mesh for the density of states): 20 min on 32 vCPUs (Intel Xeon).", "Together these used 13 vCPU-hours."]}}